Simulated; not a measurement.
{"formula": "La2AgGaS5", "space_group": "Cmc2_1", "property": "Seebeck coefficient against doping and temperature", "of": {"carriers": "electrons"}, "method": {"name": "Boltzmann equation at a constant relaxation time, on r²SCAN's bands with spin–orbit coupling", "program": "The DFT code and BoltzTraP2 26.3.1", "known_error": "In our only tests with gaps over 1 eV in r²SCAN, on three oxides and TiCoSb, whose gaps reach 2.2 eV, it fell short of all 14 measured coefficients, typically by a third. Our checks add no k-points between the lines that a note describes, so a value can occasionally be off by several times what they show, above all where many bands cross near an edge, as in a supercell."}, "notes": ["Each mass is that of one parabolic band with as many electrons and the same conductivity or Seebeck coefficient.", "While one sign of carrier conducts, the coefficient depends on how the relaxation time changes with energy, and not on its length. The second set of values has scattering in proportion to the density of states, which in doped crystals missed measurements by more, nearly always falling short, and sometimes had the wrong sign.", "The highest power factor is sought among the dopings of 10¹⁷ to 10²¹ per cm³ that give the coefficient the carriers' own sign, and leave the Fermi level within 0.5 eV of the gap.", "Doping only moves the Fermi level in the static crystal's bands, which is crude at 10²¹ per cm³. Phonon drag and polarons are left out, and whether the crystal can be so doped or so heated isn't calculated.", "The remaining notes are on the crystal's structure and ground state.", "r²SCAN puts Cu's and Ag's filled d levels too high, so such a compound's gap is typically 0.6 to 1.1 eV too narrow, and can close."], "caution": "Some of these results are doubtful; see the notes after them.", "structure": {"cell": {"a": 3.954, "b": 17.635, "c": 11.471}, "sites": [["Ag", "4a", 0, 0.2261, 0], ["La", "4a", 0, 0.1215, 0.34], ["La", "4a", 0, 0.128, 0.7231], ["Ga", "4a", 0, 0.4341, 0.5735], ["S", "4a", 0, 0.0409, 0.9701], ["S", "4a", 0, 0.2916, 0.3473], ["S", "4a", 0, 0.3194, 0.6642], ["S", "4a", 0, 0.3674, 0.0266], ["S", "4a", 0, 0.4982, 0.7475]], "relaxed_in": "r²SCAN", "starting_structure": "a calculated one from the Alexandria database"}, "values": {"net_doping_per_cm3": [1e+18, 1e+19, 1e+20, 1e+21], "seebeck_coefficient_microvolt_per_K": {"300 K": [-532, -336, -150, -25], "600 K": [-601, -403, -206, -50], "900 K": [-638, -441, -244, -76]}, "seebeck_coefficient_with_scattering_by_density_of_states_microvolt_per_K": {"300 K": [-478, -286, -132, 10], "600 K": [-576, -379, -189, -13], "900 K": [-614, -416, -220, -37]}, "seebeck_coefficient_by_axis_microvolt_per_K": {"a": {"300 K": [-533, -336, -149, -26], "600 K": [-600, -402, -205, -53], "900 K": [-638, -440, -244, -78]}, "b": {"300 K": [-426, -228, -52, -83], "600 K": [-540, -344, -177, -104], "900 K": [-617, -442, -264, -114]}, "c": {"300 K": [-548, -351, -162, null], "600 K": [-610, -412, -213, null], "900 K": [null, null, null, null]}}, "conductivity_over_relaxation_time_1e18_per_ohm_m_s": {"300 K": [0.044, 0.44, 4.2, 30], "600 K": [0.04, 0.4, 3.9, 29], "900 K": [0.037, 0.37, 3.6, 28]}, "conductivity_over_relaxation_time_by_axis_1e18_per_ohm_m_s": {"a": {"300 K": [0.11, 1.1, 11, 73], "600 K": [0.1, 1.0, 9.7, 72], "900 K": [0.092, 0.92, 8.9, 70]}, "b": {"300 K": [0.0029, 0.027, 0.12, 1.1], "600 K": [0.0013, 0.012, 0.093, 1.2], "900 K": [0.001, 0.01, 0.092, 1.2]}, "c": {"300 K": [0.018, 0.18, 1.8, null], "600 K": [0.018, 0.18, 1.8, null], "900 K": [null, null, null, null]}}, "undoped_seebeck_coefficient_microvolt_per_K": {"900 K": -677}, "undoped_seebeck_coefficient_with_scattering_by_density_of_states_microvolt_per_K": {"900 K": -857}, "undoped_seebeck_coefficient_by_axis_microvolt_per_K": {"a": {"900 K": -823}, "b": {"900 K": 769}, "c": {"900 K": null}}, "undoped_conductivity_over_relaxation_time_1e18_per_ohm_m_s": {"900 K": 0.0019}, "undoped_conductivity_over_relaxation_time_by_axis_1e18_per_ohm_m_s": {"a": {"900 K": 0.0045}, "b": {"900 K": 0.00028}, "c": {"900 K": null}}, "undoped_carriers_of_each_sign_per_cm3": {"900 K": 4.7e+16}, "fermi_level_above_the_conduction_band_bottom_eV": {"300 K": [-0.09, -0.03, 0.04, 0.31], "600 K": [-0.24, -0.12, 0.01, 0.29], "900 K": [-0.41, -0.23, -0.04, 0.28]}, "conductivity_mass_in_electron_masses": {"300 K": [0.64, 0.64, 0.67, 0.95], "600 K": [0.71, 0.71, 0.73, 0.97], "900 K": [0.77, 0.77, 0.79, 1.0]}, "seebeck_mass_in_electron_masses": {"300 K": [1.4, 1.4, 1.3, 0.84], "600 K": [1.1, 1.1, 1.1, 0.85], "900 K": [1.0, 1.0, 1.0, 0.87]}, "highest_power_factor_over_relaxation_time_1e10_W_per_m_K2_s": {"300 K": 9.4, "600 K": 17, "900 K": 24}, "doping_at_that_power_factor_per_cm3": {"300 K": 9e+19, "600 K": 1e+20, "900 K": 2e+20}, "seebeck_coefficient_at_that_power_factor_microvolt_per_K": {"300 K": -162, "600 K": -174, "900 K": -173}, "gap_of_these_bands_eV": 1.49}, "ground_state": {"method": "r²SCAN", "program": "dft", "energy_above_hull_meV_per_atom": 42, "magnetic_order": "none"}, "notes_on_the_results": {"notes": ["The bands have a gap of 1.49 eV, against a gap of 1.51 eV without spin–orbit coupling. r²SCAN puts empty f bands too low and filled ones too high, so these results would be unreliable if the narrow f bands of La lay near a band edge, which this calculation doesn't tell.", "Within 0.3 eV of their bottom, the conduction bands have minima at Γ (one valley), at the zone-boundary point k = (0, 1, 0.5) (one valley, in one spin–orbit branch, 0.16 eV higher) and at a point near k = (0, 0.37, 0) (2 valleys, in one spin–orbit branch, 0.30 eV higher). Here k is in the reciprocal axes of the conventional cell. Valleys with a barrier of under 15 meV between them count as one. Where the coupling parts the spins, a valley that is named for a point may lie beside it. Where two bands cross, the interpolation can make the crossing look like a valley.", "The sums count the calculated bands' states within 1.2 eV of the band edges, with BoltzTraP2's limit on the Fermi function's argument (fd._FD_XMAX) set to 60. For the second set, our script finds the mean squared velocity at each energy in bins of 0.005 meV, on up to eight randomly shifted k-meshes.", "BoltzTraP2 interpolated the bands from 335 k-points that symmetry leaves distinct, and misses further points near the edges by about 1 meV. The crystal's lattice planes lie up to 11.5 Å apart, so each k-point near a band edge was put on a line of 12 across the zone, at right angles to those planes. As a check, the sums were repeated with lines of half as many, and with a Fourier series that is smoother from one line to the next, each time with other random shifts. That changes the given tables of Seebeck coefficients and conductivities by 5% or less, with a coefficient's size taken as at least 86 μV/K and at most 500. Any that it changes by over 5%, or doesn't give, is null, as is an axis's coefficient wherever its conductivity is. So is any mass or power factor that rests on one, or itself changes by over 10%, or whose best doping isn't settled.", "The undoped values hang on the gap, and the coefficient above all on the assumption that electrons and holes have the same relaxation time. At 900 K they hold only for a perfect crystal, since a real one's defects can outnumber so few carriers. At 300 and 600 K so few carriers cross the gap that they aren't given.", "The values without an axis are for grains of all orientations side by side. It can conduct under 5% as well along b as it does at best, so the coefficient there is of little use, and a few carriers of the other sign can set it."]}, "run_times": {"this_property": ["r²SCAN+SOC single point with band energies, 3 runs (18 atoms, 24 k-points): from 72 s (bands at 28 k-points) to 2.1 min (bands at 89 k-points) on 16 vCPUs (Intel Xeon), summing to 5.4 min.", "r²SCAN+SOC single point with band energies (18 atoms, 24 k-points, bands at 161 k-points): 11 min on 16 vCPUs (Intel Xeon).", "BoltzTraP2, band interpolation and Boltzmann transport, 3 runs (18 atoms, 28 bands): from 14 s (335 irreducible k-points) to 26 s (223 irreducible k-points) on 4 vCPUs (AMD EPYC), summing to 60 s.", "BoltzTraP2, band interpolation and search for valleys (18 atoms, 28 bands, 180 irreducible k-points): 3 s on 4 vCPUs (AMD EPYC).", "Together these used 4.5 vCPU-hours."]}}